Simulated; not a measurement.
{"formula": "Sr12RhPd6", "space_group": "R-3", "property": "relaxed structure and formation energy", "method": {"name": "r²SCAN", "program": "dft", "known_error": "On alloys and other crystals with few anions or none in our tests, it missed measured formation enthalpies by 0.05 eV per atom and volumes by 1.5% on average. Its competing phases and elements may have used any of our builds. Put on one zero, their energies agreed within 0.13 meV per atom in nine of ten, but about one magnetic run in fifty ended in another state."}, "notes": ["A learned potential took the relaxation's first steps, and DFT finished it. No distortion of lower symmetry was looked for, except any that an order of spins or orbitals brings, so the crystal may be unstable against one.", "The hull is built from a list of measured and predicted phases of these elements, in the same method. Most of those were relaxed by a learned potential and then loosely by DFT, which in a few left the potential's cell as it was.", "In our tests the cohesive energies of 22 transition metals missed by 0.4 eV per atom on average, and a compound carries its elements' errors in proportion.", "The states at the Fermi level are averaged over about 0.1 eV.", "A label such as Sr1 counts that element's sites, in the structure's order.", "The formation energy is relative to fcc Sr (ferromagnetic in r²SCAN, unlike the real metal; the moments lower that metal by about 8 meV per Sr atom), fcc Rh and fcc Pd (ferromagnetic in r²SCAN, unlike the real metal; the moments lower that metal by about 10 meV per Pd atom).", "Our list of phases has no other structure of this formula, so none was compared."], "structure": {"cell": {"a": 13.564, "c": 12.644}, "sites": [["Sr", "18f", 0.0242, 0.2117, 0.391], ["Sr", "18f", 0.0344, 0.1968, 0.88], ["Rh", "3a", 0, 0, 0], ["Pd", "18f", 0.0412, 0.2631, 0.6441]], "relaxed_in": "r²SCAN", "before_relaxation": {"source": "a calculated one from the Alexandria database", "space_group": "R-3", "cell": {"a": 13.632, "c": 12.721}, "sites": [["Sr", "18f", 0.0251, 0.2116, 0.3908], ["Sr", "18f", 0.0358, 0.1971, 0.8796], ["Rh", "3a", 0, 0, 0], ["Pd", "18f", 0.0418, 0.2641, 0.6435]]}}, "values": {"formation_energy_eV_per_atom": -0.379, "energy_above_hull_meV_per_atom": 84, "cohesive_energy_eV_per_atom": 3.09, "band_gap_eV": 0.0, "states_at_fermi_level_per_eV_per_atom": 0.53, "unenhanced_sommerfeld_coefficient_mJ_per_K2_per_mol_of_atoms": 1.25, "density_g_per_cm3": 4.43, "volume_Å3_per_atom": 35.34, "magnetic_order": "none", "dimensions_of_bonding": 3, "is_polar": false, "nearest_neighbours_Å": {"Sr–Rh": 2.9, "Sr–Pd": 2.99}, "neighbours": {"Sr1": "4 Pd at 2.99 to 3.26 Å and 5 Sr at 3.87 to 4.07 Å", "Sr2": "1 Rh at 2.90 Å and 3 Pd (1 at 3.10, 1 at 3.11 and 1 at 3.68 Å)", "Rh": "6 Sr at 2.90 Å [octahedron, angles 85 to 95°]", "Pd": "7 Sr (6 at 2.99 to 3.26 and 1 at 3.68 Å)"}, "shortest_distances_of_other_pairs_Å": {"Sr–Sr": 3.83}, "lowest_mixture_of_other_formulas": [{"formula": "Sr3Pd2", "space_group": "R-3", "share_of_atoms": 0.789, "formation_energy_eV_per_atom": -0.538, "structure_is_by_analogy": true}, {"formula": "Sr5Rh2", "space_group": "C2/c", "share_of_atoms": 0.123, "formation_energy_eV_per_atom": -0.195, "structure_is_from": "Alexandria"}, {"formula": "Sr4Rh", "space_group": "Cmce", "share_of_atoms": 0.088, "formation_energy_eV_per_atom": -0.169, "structure_is_from": "OQMD"}], "energy_above_that_mixture_meV_per_atom": 84}, "notes_on_the_results": {"notes": ["No lower state came from starting with parallel spins."]}, "run_times": {"relaxation_and_ground_state": ["The learned potential PET-MAD, first guess at the structure, which DFT may not use (19 atoms): 14 s on 4 vCPUs (AMD EPYC).", "r²SCAN single point, 3 runs (19 atoms, spin-polarised): from 8 s to 31 s (both of those: 54 k-points, light settings) on 16 vCPUs, summing to 52 s.", "r²SCAN single point (19 atoms, 54 k-points, light settings): 31 s on 4 vCPUs (Intel Xeon).", "r²SCAN relaxation, 3 runs (19 atoms): from 10 s (160 k-points, 2 steps) to 20 s (81 k-points, 4 steps) on 16 vCPUs, summing to 47 s.", "r²SCAN single point with band energies (19 atoms, 100 k-points, bands at 79 k-points): 61 s on 16 vCPUs (Intel Xeon).", "Together these used 46 vCPU-minutes."]}}